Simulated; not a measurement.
{"step": "Cu(CH3CH(CH3)NC(CH2)NCH(CH3)CH3)* → Cu* + CH3CH(CH3)NC(CH2)NCH(CH3)CH3*", "face": "η₂-CuAl(001)", "about": "Part of a network of reactions for the thermal atomic layer deposition of CuAl on itself. The slab was cut from the crystal at rev-vdW-DF2's lattice (a = 12.064, b = 4.085, c = 6.914 Å), and is 11.3 Å thick, with its lowest 70% of atoms held and Al and Cu outermost. That cell is monoclinic, with β = 124.9°. In rev-vdW-DF2 it had the lowest surface energy of 43 endings of 6 low-index faces that aren't polar, each in its smallest cell, at chemical potentials midway between those of the film's equilibria with its two neighbouring solids. In rev-vdW-DF2's tests of this slab with Cl, CO and an adatom, a finer k-mesh than the energies' moved an energy of adsorption by up to 0.02 eV (1.6%), a wider cell (where the site was the same) by 0.01 eV (1.1%), and more held layers by 0.05 eV (3.6%), where the percentages are of those energies' mean size. The film is taken to be this form of the crystal, though it may grow in another, or be amorphous.", "method": "Plane-wave PAW DFT in our DFT code. rev-vdW-DF2 made the structures and vibrations, from starts that learned potentials proposed, and r²SCAN+rVV10, optB88-vdW and RPBE are single points on those structures. optB88-vdW is close kin to rev-vdW-DF2, so their agreement shows little, and RPBE has no dispersion, so it binds large fragments too weakly. A star marks what is adsorbed. Each fragment is alone in its cell on a clean face, where a film that grows is crowded and rough. Energies are electronic, with no zero-point energy unless they say so. The slab is Al72Cu66, with its lowest 96 atoms held, in a cell of 1.48 nm² by 30 Å, with a dipole correction. Its k-mesh is 2×2 shifted for structures and 3×3 shifted for energies, which are extrapolated from a Gaussian smearing of 0.2 eV. Each energy had a search for lower electronic states. rev-vdW-DF2's also tested for a magnet, and the other methods have spin only where it found one. Wavenumbers are with the slab held still, so by the reduced mass the stretch of a bond to one of its atoms is too low, by up to about half where that atom is much the lighter. Reactants and products are each at their lowest found, and apart, from runs that aren't among those timed here. Atoms count as bonded within 1.22 times the sum of their covalent radii plus 0.1 Å, and hollows of different stacking aren't told apart.", "search": "The learned potential PET-MAD began 32 scans, and refined the lowest, which it also tried at 24 other places. Another learned potential climbed from 32 copies of the lowest tops. DFT tried 4 of the lowest paths, and a lower one may exist. Moves between sites and conformers are taken to be faster than the step. One calculator jumped between all these structures, which is the likely cause of any warning on its trajectory's energy.", "known_errors": ["Against 15 barriers of small molecules on Ru, Rh, Ir and NiAl, derived from measurements (three are those of functionals that match molecular beams, one of them RPBE), the mean absolute error was 0.41 eV (46% of the mean size) in rev-vdW-DF2, 0.50 (55%) in r²SCAN+rVV10, 0.35 (39%) in optB88-vdW and 0.16 (18%) in RPBE. On average rev-vdW-DF2 put the 7 from the gas 0.56 eV (77%) too low, the 5 splittings on the surface 0.29 eV (31%) too low and the 3 recombinations 0.28 eV (22%) too high. In rev-vdW-DF2, 29 differences between them of over 0.2 eV (0.87 on average) were 58% off, and 86% had the right sign. So rev-vdW-DF2 missed our pass mark (0.2 eV and 25%, with differences under 50% off and 85% right in sign). RPBE met it. Trends between faces are barely tested. No measured case had a halogen, a precursor or a large ligand, or was on Mo or a silicide.", "In all 26 whole reactions that were checked against tabulated enthalpies (of metal halides, carbonyls and RuO₄), all four methods put the way from the gaseous precursor to the film too far uphill, by a mean 1.6 to 1.9 eV a molecule (47% to 57% of the mean size). Their spread doesn't show this error, and how it's shared among the steps is unknown.", "A random 162 steps were searched again on PET-MAD alone, about three times as hard and from another seed. In rev-vdW-DF2 its top was over 0.1 eV lower (about 14% of a typical barrier) in 24, and that much higher in 11. Only 10 of the lower ones were converged saddles that lead to the products, and those were at most 0.5 eV lower.", "As a test of the program alone, VASP made r²SCAN+rVV10 single points on the same structures for 1099 steps of smaller fragments without spin. Its barriers differed from our DFT code's by a mean 0.004 eV (0.6% of their mean size), and by at most 0.03."], "outcome": "The top is a saddle that was converged on DFT's forces, with a negative curvature along its mode. DFT relaxations from its two sides gave the structures before and after it. Those could stop at 0.05 eV/Å, so either may be a shelf and no true minimum.", "top_above_the_reactants_eV": {"rev-vdW-DF2": 0.97, "r²SCAN+rVV10": 1.09, "optB88-vdW": 0.91, "RPBE": 1.05, "range": "0.18 eV, 18% of their mean size (0.18 eV without RPBE)"}, "reaction_energy_eV": {"rev-vdW-DF2": 0.0, "r²SCAN+rVV10": 0.12, "optB88-vdW": -0.02, "RPBE": 0.14, "range": "0.16 eV, of values near zero (0.14 eV without RPBE)", "signs": "too near zero to tell"}, "rates": {"about": "By transition-state theory, at kT/h over the highest in free energy of the top and the two sides, with no tunnelling, diffusion or count of equivalent paths. Where two fragments meet, a constant is per site, and is to be multiplied by both coverages. The adsorbate's atoms vibrate harmonically on a rigid slab, with imaginary modes and those under 50 cm⁻¹ raised to that, which understates the entropy of what is loosely bound.", "°C": [200, 300, 400], "forward": {"rev-vdW-DF2_zero_point_change_to_the_top_eV": -0.04, "rev-vdW-DF2_prefactor_over_the_top_at_300_°C_per_s": "1.3e+13", "log10_rate_constant_per_s": {"rev-vdW-DF2": [3.2, 5.0, 6.2], "r²SCAN+rVV10": [1.9, 3.9, 5.3], "optB88-vdW": [3.8, 5.5, 6.6], "RPBE": [2.4, 4.3, 5.6], "range": [1.9, 1.6, 1.3], "range_without_RPBE": [1.9, 1.6, 1.3]}}, "backward": {"rev-vdW-DF2_zero_point_change_to_the_top_eV": -0.05, "rev-vdW-DF2_prefactor_over_the_top_at_300_°C_per_s": "2.0e+13", "log10_rate_constant_per_s": {"rev-vdW-DF2": [3.5, 5.2, 6.4], "r²SCAN+rVV10": [3.4, 5.2, 6.4], "optB88-vdW": [3.8, 5.5, 6.7], "RPBE": [4.1, 5.7, 6.9], "range": [0.7, 0.5, 0.5], "range_without_RPBE": [0.4, 0.3, 0.3]}}}, "in_rev-vdW-DF2": {"apart": {"Cu(CH3CH(CH3)NC(CH2)NCH(CH3)CH3)*": "Cu to 2 Al and 2 Cu; C to 1 Al; N to 2 Al", "Cu*": "Cu to 3 Al and 2 Cu", "CH3CH(CH3)NC(CH2)NCH(CH3)CH3*": "C to 1 Al; N to 1 Al and 1 Cu; N to 1 Al"}, "along_the_path": {"before": {"eV_against_the_top_on_the_structures_mesh": -0.06, "parting_Cu1–N6_Å": 2.17, "bonded": "Cu to 3 Al and 1 Cu; C to 1 Al; N to 1 Al (×2)"}, "top": {"eV_against_the_top_on_the_structures_mesh": 0.0, "parting_Cu1–N6_Å": 2.7, "bonded": "Cu to 2 Al and 1 Cu; C to 1 Al; N to 1 Al (×2)"}, "after": {"eV_against_the_top_on_the_structures_mesh": -0.73, "parting_Cu1–N6_Å": 4.02, "bonded": "Cu to 3 Al and 2 Cu; C to 1 Al; N to 1 Al (×2)"}}, "at_the_top": {"bonds_to_the_slab_Å": {"Cu1–Cu(s)": [2.27], "Cu1–Al(s)": [2.61, 2.64], "C2–Al(s)": [2.15], "N6–Al(s)": [1.93], "N17–Al(s)": [1.97]}, "own_bonds_Å": {"C2–C5": 1.42, "C5–N6": 1.42, "N6–C7": 1.5, "C7–C9": 1.53, "C7–C13": 1.52, "C5–N17": 1.37, "N17–C18": 1.5, "C18–C20": 1.52, "C18–C24": 1.53}, "bader_charge_e": -1.82, "bader_charges_e": {"Cu1": -0.16, "C2": -0.46, "C5": 0.76, "N6": -1.3, "C7": 0.33, "C9": 0.0, "C13": 0.0, "N17": -1.3, "C18": 0.32, "C20": 0.0, "C24": 0.02}, "work_function_eV": {"clean": 4.1, "with_it": 3.48}, "d_band_centre_of_the_bonded_atoms_when_clean_eV": -3.42, "largest_move_of_a_slab_atom_Å": 0.48, "wavenumbers_cm-1": "57i 34 53 62 67 81 97 113 135 157 185 203 210 233 242 265 269 277 324 356 382 416 426 448 482 537 591 686 743 809 850 866 881 894 896 907 919 935 966 1006 1078 1086 1107 1115 1148 1154 1226 1269 1300 1307 1320 1324 1330 1344 1356 1365 1416 1422 1425 1426 1434 1438 1441 1446 1457 2844 2866 2903 2910 2933 2946 2958 2971 2989 2997 2999 3004 3010 3017 3030 3091", "structure_Å": "Cu1 0.00 0.00 1.68; C2 4.53 1.43 2.27; H3 5.13 0.56 2.55; H4 4.89 2.37 2.70; C5 3.13 1.22 2.12; N6 2.68 -0.12 1.98; C7 2.83 -0.85 3.28; H8 3.54 -0.29 3.91; C9 1.48 -0.86 4.01; H10 1.10 0.16 4.14; H11 1.56 -1.33 5.01; H12 0.75 -1.45 3.43; C13 3.39 -2.26 3.11; H14 4.37 -2.25 2.61; H15 3.51 -2.74 4.10; H16 2.71 -2.89 2.51; N17 2.24 2.26 2.08; C18 2.57 3.43 2.96; H19 3.50 3.92 2.61; C20 1.45 4.46 2.92; H21 0.49 3.99 3.20; H22 1.66 5.27 3.63; H23 1.33 4.91 1.93; C24 2.75 2.97 4.41; H25 3.53 2.21 4.53; H26 1.80 2.55 4.79; H27 3.02 3.83 5.04; Cu(s) 0.66 0.37 -0.47; Al(s) -0.02 -2.05 0.07; Al(s) -1.34 1.72 0.19; Al(s) 5.01 1.73 0.19; Al(s) 2.72 -0.96 0.24; Al(s) 1.50 2.59 0.28"}}, "notes": ["Whatever has over nine atoms other than H is in a wider cell than the rest. Each energy is taken against its own cell's clean slab."], "run_times": ["a search for a fragment's poses with the learned potential PET-MAD (165 atoms): 2,644 s on 16 vCPUs (Intel Xeon).", "a search for a step's saddles with the learned potential PET-MAD (165 atoms): 1,740 s on 16 vCPUs (AMD EPYC).", "rev-vdW-DF2 search for a saddle and its ends in our DFT code, with the learned potential PET-MAD choosing the steps, 2 runs (165 atoms): 942 to 1,490 s each on 16 vCPUs (AMD EPYC).", "rev-vdW-DF2 relaxation of a slab in our DFT code (138 atoms): 83 s on 16 vCPUs (AMD EPYC).", "rev-vdW-DF2 single point on a slab in our DFT code, with a search for lower electronic states, 3 runs (138 to 165 atoms): 58 to 1,325 s each on 16 vCPUs (AMD EPYC, Intel Xeon).", "r²SCAN+rVV10 single point on a slab in our DFT code, with a search for lower electronic states, 2 runs (138 to 165 atoms): 311 to 349 s each on 16 vCPUs (AMD EPYC).", "optB88-vdW single point on a slab in our DFT code, with a search for lower electronic states, 2 runs (138 to 165 atoms): 158 to 238 s each on 16 vCPUs (AMD EPYC, Intel Xeon).", "RPBE single point on a slab in our DFT code, with a search for lower electronic states, 2 runs (138 to 165 atoms): 80 to 166 s each on 16 vCPUs (AMD EPYC, Intel Xeon).", "searches for saddles and their ends with a learned potential, and not DFT (165 atoms): 32 s on one shared H100.", "rev-vdW-DF2 force constants of an adsorbate by finite differences in our DFT code, 5 runs (165 atoms): 1,117 to 1,656 s each on 16 vCPUs (AMD EPYC, Intel Xeon)."]}